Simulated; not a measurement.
{"formula": "CaY2Au4Zn", "space_group": "R-3m", "property": "Mössbauer parameters", "of": {"nucleus": "197Au"}, "method": {"name": "r²SCAN", "program": "dft", "known_error": "Those of linear gold(I) were 11 to 38% too small, and those of square-planar gold(III) up to 1.9 mm/s off, most of all where the measured one is near zero."}, "notes": ["Spin–orbit coupling is left out, which can move the gradients at and beside Au. In our tests it moved some heavy elements' by next to nothing, and Bi's in Bi₂Se₃ by over half.", "The line was fitted to shifts from −1.47 to +2.45 mm/s, so one outside that range may be further off."], "values": {"sites": {"Au1": {"isomer_shift_mm_per_s": null, "quadrupole_splitting_mm_per_s": 1.12, "Vzz_1e21_V_per_m2": 10.5, "asymmetry": 0, "Vzz_axis": "along c (along its bonds to Ca and Y)"}, "Au2": {"isomer_shift_mm_per_s": null, "quadrupole_splitting_mm_per_s": -1.29, "Vzz_1e21_V_per_m2": -12.2, "asymmetry": 0, "Vzz_axis": "along c (towards a neighbouring Zn)"}}}, "structure": {"cell": {"a": 4.946, "c": 24.123}, "sites": [["Ca", "3a", 0, 0, 0], ["Y", "6c", 0, 0, 0.2431], ["Au", "6c", 0, 0, 0.1226], ["Au", "6c", 0, 0, 0.3814], ["Zn", "3b", 0, 0, 0.5]], "relaxed_in": "r²SCAN", "starting_structure": "a calculated one from the Alexandria database"}, "ground_state": {"method": "r²SCAN", "program": "dft", "energy_above_hull_meV_per_atom": 88, "magnetic_order": "none"}, "notes_on_the_results": {"notes": ["The parameters are for atoms at rest. Velocities are for the γ ray of 77.3 keV. The splitting has the sign of eQVzz, for the ground level's tabulated quadrupole moment Q of +547 mb (Stone, IAEA, INDC(NDS)-0833, 2021). A site's number counts its element's sites in the structure's order.", "At Au1 the isomer shift comes out as +6.10 mm/s.", "At Au2 the isomer shift comes out as +6.20 mm/s.", "By Löwdin's projections in the DFT code, Au1's d orbitals hold 9.63 electrons, and dxy + dx²−y² − (dxz + dyz)/2 − dz² is +0.01, with z along the axis of Vzz; Au2's d orbitals hold 9.67 electrons, and dxy + dx²−y² − (dxz + dyz)/2 − dz² is −0.02, with z along the axis of Vzz. These counts move charge from anions to cations, so they compare only between sites with like neighbours, and to about 0.03 electron. A positive imbalance makes Vzz more positive, but uneven p orbitals, which aren't counted, often outweigh it.", "The isomer shift is against a source in Pt, from the density at the nucleus by a straight line that is fitted to the measured shifts of 12 sites. It misses those by nearly a fifth of their range, so the shift isn't given as a value."]}, "run_times": {"this_property": ["r²SCAN single point with electric field gradients (8 atoms, 2,704 k-points): 56 s on 4 vCPUs (Intel Xeon).", "r²SCAN single point with electric field gradients on a coarser k-mesh as a check (8 atoms, 1,323 k-points): 43 s on 4 vCPUs (Intel Xeon).", "r²SCAN single point (8 atoms, 500 k-points): 25 s on 4 vCPUs (AMD EPYC).", "Together these used 8.3 vCPU-minutes."]}}